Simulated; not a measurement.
{"formula": "BaBiAlSe4", "space_group": "P2_1/m", "property": "refractive index and optical absorption", "method": {"name": "r²SCAN with spin–orbit coupling, by independent particles, with the shift that would give HSE06's gap without the coupling, and without excitons, local fields or phonons", "program": "dft", "known_error": "In our tests it missed 15 measured gaps of compounds of Tl, Pb or Bi by 0.4 eV on average, mostly too low, and eight refractive indices were 4% too high."}, "notes": ["Each transition is smeared by 0.1 eV, which limits how well an onset is placed.", "The remaining notes are on the crystal's structure and ground state.", "Without spin–orbit coupling, the gap in r²SCAN+rVV10 of a compound of Pb, Bi or Po can be far wider than the real one, as it is in PbTe and Bi₂Te₃.", "With spin–orbit coupling a gap in r²SCAN+rVV10 is usually too narrow, so it needn't be nearer the real one than the gap without."], "caution": "Some of these results are doubtful; see the notes after them.", "structure": {"cell": {"a": 6.877, "b": 7.056, "c": 8.725, "beta": 107.96}, "sites": [["Ba", "2e", 0.2444, 0.25, 0.4411], ["Bi", "2e", 0.2685, 0.25, 0.9635], ["Al", "2e", 0.726, 0.25, 0.8174], ["Se", "2e", 0.9239, 0.25, 0.6409], ["Se", "2e", 0.9371, 0.25, 0.0878], ["Se", "4f", 0.5052, 0.0086, 0.2297]], "relaxed_in": "r²SCAN+rVV10", "starting_structure": "a calculated one from the Alexandria database"}, "values": {"refractive_index_at_long_wavelengths": 2.89, "electronic_permittivity": 8.37, "refractive_index_at_589_nm": 3.6, "refractive_index_at_589_nm_by_polarisation": {"along b": 3.19, "along c": 3.75, "perpendicular to the bc plane": 3.86}, "birefringence_at_long_wavelengths": 0.168, "birefringence_at_589_nm": 0.667, "abbe_number": null, "onset_of_direct_absorption_at_1_per_μm_eV": 1.78, "onset_above_band_gap_eV": 0.1, "onset_of_direct_absorption_at_10_per_μm_eV": 2.05, "direct_absorption_at_589_nm_per_μm": 11, "efficiency_of_an_ideal_solar_cell_0.5_μm_thick_by_direct_absorption_percent": 25.2}, "ground_state": {"method": "r²SCAN+rVV10", "program": "dft", "energy_above_hull_meV_per_atom": 75, "magnetic_order": "none"}, "notes_on_the_results": {"notes": ["Every transition is moved up by 0.34 eV, which without the coupling would make the least direct gap 2.23 eV, as in HSE06. The coupling narrows r²SCAN's least direct gap by 0.45 eV, to 1.44 eV, which the shift makes 1.78 eV. It narrows r²SCAN's band gap by 0.39 eV, and the same change turns the 2.07 eV in HSE06 into 1.68 eV.", "The absorption at 589 nm is rough: near that height above the edge, a sum on this k-mesh without the coupling is up to 50% off the converged absorption. The absorption that is given below without the coupling is the converged one.", "The polarisations' onsets lie close together: their spread, from where one reaches 1 per μm to where all do, is 0.08 eV.", "Up to 9 eV, the mean ε₂, smoothed by 0.1 eV, has peaks of 7.2 at 2.7 eV and 10 at 4.5 eV.", "Light of 589 nm lies above the direct gap, so the index there is the real part of a complex one, which we haven't tested and which can change fast with the wavelength. The mean index doesn't rise from 656 nm to 486, where it is 3.60 and 3.33, so it has no Abbe number.", "Sunlight (AM1.5G) offers 23.2 mA/cm² above the band gap of 1.68 eV, of which a film 500 nm thick on a mirror, with no reflection at its front, absorbs 19.9 by direct transitions. With only the radiative loss of a perfect absorber with that gap, a film's efficiency would be 25.2%.", "Without the coupling, by the same functional and shift, absorption would reach 1 per μm at 2.37 eV, which is 0.30 eV above its band gap of 2.07 eV; the spread between polarisations would be 0.16 eV; the index at 589 nm would be 3.20; a film's efficiency would be 13.4%."]}, "run_times": {"this_property": ["r²SCAN single point, 2 runs (14 atoms): 12 s (24 k-points) and 34 s (96 k-points) on 4 vCPUs (AMD EPYC).", "r²SCAN single point with band energies, 2 runs (14 atoms, 24 k-points): 12 s (bands at 44 k-points) and 14 s (bands at 76 k-points) on 16 vCPUs (AMD EPYC).", "HSE06 single point with band energies (14 atoms, 24 k-points, bands at 7 k-points): 34 s on 16 vCPUs (AMD EPYC).", "r²SCAN+SOC single point with band energies (14 atoms, 24 k-points, with a search for the band edges over many further k-points): 25 s on 16 vCPUs (AMD EPYC).", "r²SCAN+SOC single point with independent-particle optics (14 atoms, 80 k-points, 640-point k-mesh for the optics, 348 bands): 12 min on 16 vCPUs (AMD EPYC).", "r²SCAN single point with independent-particle optics (14 atoms, 80 k-points, 640-point k-mesh for the optics, 174 bands): 65 s on 16 vCPUs (AMD EPYC).", "r²SCAN single point with independent-particle optics (14 atoms, 48 k-points, 24-point k-mesh for the optics, 174 bands, k·p interpolation between the k-points): 2.0 min on 4 vCPUs (AMD EPYC).", "Together these used 3.9 vCPU-hours."]}}